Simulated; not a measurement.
{"formula": "UBrF2", "space_group": "Cmcm", "property": "magnetic ground state among collinear orders", "method": {"name": "r²SCAN+U (U = 1 eV on uranium)", "program": "dft", "known_error": "On oxides and halides of Ce and uranium we have tested it on only two measured magnets, which are too few to give its error."}, "notes": ["The moments are spins alone, and a site's is that within a sphere whose radius is about 0.4 of its atom's shortest bond.", "The values with spin–orbit coupling rest on a further run, with no atom moved and the spins started along c. All the others leave it out. A small change in an actinide's spin doesn't show that the coupling matters little.", "The moments on uranium are the spins alone, without the orbital moment, which opposes the spin and is usually as large or larger. The real moments on uranium, and their order, may be quite different, or they may vanish.", "In our tests on UO₂, CeO₂ and CeF₃, the gap in r²SCAN+U was about 1 to 3 eV too narrow (against the measured gaps in Chen and Kaltsoyannis, J. Phys. Chem. C 126, 11426, 2022; Lukens et al., Chemical Science, 2023; and Itoh et al., Journal of Luminescence, 2009).", "With spin–orbit coupling a gap in r²SCAN+U is usually too narrow, so it needn't be nearer the real one than the gap without."], "caution": "Some of these results are doubtful; see the notes after them.", "structure": {"cell": {"a": 4.02, "b": 10.934, "c": 7.226}, "sites": [["U", "4c", 0, 0.2239, 0.25], ["Br", "4c", 0, 0.946, 0.25], ["F", "8f", 0, 0.3158, 0.5655]], "relaxed_in": "r²SCAN+U (U = 1 eV on uranium)", "starting_structure": "a calculated one from the Alexandria database"}, "values": {"magnetic_order": "ferromagnetic", "kind_of_order_is_decided_in_this_method": false, "net_moment_μB_per_formula_unit": 3.0, "magnetisation_T": 0.44, "site_moments_μB": {"U": 2.57}, "with_spin_orbit": {"sizes_of_spin_moments_μB": {"U": 2.47}, "net_spin_moment_μB_per_formula_unit": 2.9}, "without_it_on_the_same_k_points": {"sizes_of_spin_moments_μB": {"U": 2.57}, "net_spin_moment_μB_per_formula_unit": 3.0}, "list_of_orders": [{"order": "parallel spins", "energy_meV_per_magnetic_atom": 0}, {"order": "spins opposed in none of the U–U pairs at 4.02 Å, half at 4.17 Å and none at 5.82 Å", "energy_meV_per_magnetic_atom": 0.1}, {"order": "spins opposed in none of the U–U pairs at 4.02 Å, none at 4.17 Å and all at 5.82 Å", "energy_meV_per_magnetic_atom": 0.2}, {"order": "spins opposed in none of the U–U pairs at 4.02 Å, all at 4.17 Å and none at 5.82 Å", "energy_meV_per_magnetic_atom": 0.3}]}, "ground_state": {"method": "r²SCAN+U", "program": "dft", "energy_above_hull_meV_per_atom": 12}, "notes_on_the_results": {"notes": ["By their coarse meshes of k-points, the list's energies can be several meV off.", "The lowest orders that were compared lie within 1 meV per magnetic atom of each other, so in this method the crystal would order only below about 10 K, if at all, unless other pairs of spins couple more strongly.", "The magnetic order is undecided, since the lowest states are too close to rank with confidence. One of them has opposed spins and no net moment, and the values are for another. The pairs that Br bridges at over 140° are U–Br–U at 5.82 Å (140°).", "This is the lowest state found from 11 collinear starts. The list's distances and energies, per U, are from rougher runs with fewer k-points, on the structure relaxed from parallel spins. The gap depends on the order: in r²SCAN+U and on the same k-points, another state, with opposed spins and no net moment, has a gap that is 0.09 eV wider. In the rougher runs, an opposed order at +0.4 meV per U has a gap in r²SCAN+U that is 0.20 eV wider than parallel spins'. The list leaves out further states, from +0.3 up.", "The electrons with a U may settle in several states, and this is the lowest that a search found in this cell."]}}